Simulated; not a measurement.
{"formula": "Ag2Au9In", "space_group": "P4/mmm", "property": "optical response and colour of a metal", "method": {"name": "r²SCAN", "program": "dft", "known_error": "In our tests on 21 metals, its reflectance near 633 nm missed the measured one by 4 percentage points in the median, but by 19 to 28 in copper, TiN and AuAl₂, and in an earlier test by 38 in VN."}, "notes": ["The spectrum is that of independent particles, without local fields or spin–orbit coupling. The free electrons' damping isn't calculated, but taken as 0.1 eV. The transitions between bands are smeared by 0.1 eV, and their lifetimes, which would smooth peaks and dips, are left out.", "A reflectance is a flat surface's at normal incidence, and the colour is that of its mirror reflection in daylight. They and ε are means over polarisations. The film is free-standing and has that mean ε, and the sunlight is AM1.5G. The sphere is far smaller than the wavelength, and a value for a range is a mean over photon energy.", "r²SCAN puts the filled d bands of Au too high, so any transitions from them begin too low, in a true metal by some tenths of an eV.", "The lowest plasmon is taken as the first energy at which ε₁ rises through zero with an ε₂ under 2, or under 5 if that zero is sharp."], "values": {"unscreened_plasma_energy_of_free_electrons_eV": 7.67, "least_unscreened_plasma_energy_over_polarisations_eV": 7.6, "polarisation_of_plasmon_and_onset": "none, as they are those of the mean ε", "lowest_plasmon_eV": null, "interband_onset_eV": null, "reflectance_percent": {"450 nm": 49, "550 nm": 64, "633 nm": 88, "650 nm": 89}, "permittivity_at_633_nm": {"ε1": -13, "ε2": 3.5}, "interband_ε2": {"0.5 eV": 81, "0.75 eV": 29, "1 eV": 14, "1.25 eV": 6.9, "1.5 eV": 4.4, "2 eV": 2.7, "3 eV": 8.4, "5 eV": 4.3}, "plasmonic_quality_−ε1/ε2_at_633_nm": 3.8, "colour_CIELAB": {"L*": 86, "a*": 13, "b*": 18, "C*": 22}, "sunlight_absorbed_by_an_opaque_piece_percent": 20, "daylight_through_a_10_nm_film_percent": 54, "width_of_hyperbolic_range_eV": 0.0, "absorption_of_a_small_sphere_in_water_um2_per_um3": {"400 to 700 nm": 29, "700 to 1350 nm": 1.1}, "mean_interband_ε2_from_800_to_2500_nm": 21}, "structure": {"cell": {"a": 4.154, "c": 12.345}, "sites": [["Ag", "2g", 0, 0, 0.3363], ["Au", "1c", 0.5, 0.5, 0], ["Au", "2e", 0, 0.5, 0.5], ["Au", "2h", 0.5, 0.5, 0.3362], ["Au", "4i", 0, 0.5, 0.1706], ["In", "1a", 0, 0, 0]], "relaxed_in": "r²SCAN", "starting_structure": "a calculated one from the Alexandria database"}, "ground_state": {"method": "r²SCAN", "program": "dft", "energy_above_hull_meV_per_atom": 7, "magnetic_order": "none"}, "notes_on_the_results": {"notes": ["The free electrons' plasma energy is 7.67 eV (7.7 across c and 7.6 along c). The mean ε₁ first rises through zero at 5.21 eV, but with an ε₂ of 4.4 that is too damped to count as a plasmon. With such a loss a zero counts only if its width is under a fifth of its energy, and this one's width is more than that energy. The mean ε has no plasmon up to 24 eV.", "Up to 8 eV, the mean ε₂ of the transitions between bands has a local peak of 8.4 at 3.0 eV. It is already over 1 at 0.3 eV, the lowest energy that is looked at, so no onset is given.", "Between 0.5 and 5 eV, a small sphere of it in water absorbs with its most prominent peak at 2.29 eV, where its cross-section for each volume is 44 μm² per μm³ and ε is −5.0 + 5.0i for the polarisation that absorbs most. By 5 eV that cross-section has risen further, to 78. The sphere's plasmon needs ε₁ near −3.5 and a small ε₂.", "From 5.11 eV to 5.35 eV, ε₁ is negative for one polarisation and positive for another. But to count as hyperbolic it has to be larger in size than ε₂ in both, and no such range is 0.05 eV wide. Within that stretch it comes nearest at 5.26 eV, where ε is 0.09 + 4.4i across c and −0.09 + 4.2i along c."]}, "run_times": {"this_property": ["r²SCAN single point with independent-particle optics (12 atoms, 288 k-points, 179 bands, k·p interpolation between the k-points): 2.4 min on 4 vCPUs (Intel Xeon)."]}}